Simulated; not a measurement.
{"formula": "LiIrAl2", "space_group": "Fm-3m", "property": "relaxed structure and formation energy", "method": {"name": "r²SCAN", "program": "dft", "known_error": "On alloys and other crystals with few anions or none in our tests, it missed measured formation enthalpies by 0.05 eV per atom and volumes by 1.5% on average. Its competing phases and elements may have used one too. Put on one zero, their energies agreed within 0.13 meV per atom in nine of ten, but about one magnetic run in fifty ended in another state."}, "notes": ["A learned potential took the relaxation's first steps, and DFT finished it. No distortion of lower symmetry was looked for, except any that an order of spins or orbitals brings, so the crystal may be unstable against one.", "The values with spin–orbit coupling rest on a further run, with no atom moved. All the others leave it out.", "The hull is built from a list of measured and predicted phases of these elements, in the same method. Most of those were relaxed by a learned potential and then loosely by DFT, which in a few left the potential's cell as it was.", "In our tests the cohesive energies of 22 transition metals missed by 0.4 eV per atom on average, and a compound carries its elements' errors in proportion.", "The states at the Fermi level are averaged over about 0.1 eV.", "The formation energy is relative to bcc Li, fcc Ir and fcc Al.", "Our list of phases has no other structure of this formula, so none was compared."], "structure": {"cell": {"a": 6.002}, "sites": [["Li", "4a", 0, 0, 0], ["Ir", "4b", 0.5, 0.5, 0.5], ["Al", "8c", 0.25, 0.25, 0.25]], "relaxed_in": "r²SCAN", "before_relaxation": {"source": "a measured one from the Crystallography Open Database", "space_group": "Fm-3m", "cell": {"a": 6.006}, "sites": [["Li", "4a", 0, 0, 0], ["Ir", "4b", 0.5, 0.5, 0.5], ["Al", "8c", 0.25, 0.25, 0.25]]}}, "values": {"formation_energy_eV_per_atom": -0.783, "energy_above_hull_meV_per_atom": 0, "cohesive_energy_eV_per_atom": 4.75, "band_gap_eV": 0.0, "states_at_fermi_level_per_eV_per_atom": 0.37, "unenhanced_sommerfeld_coefficient_mJ_per_K2_per_mol_of_atoms": 0.88, "density_g_per_cm3": 7.78, "volume_Å3_per_atom": 13.51, "magnetic_order": "none", "formation_energy_with_spin_orbit_eV_per_atom": -0.775, "band_gap_with_spin_orbit_eV": 0.0, "states_at_fermi_level_with_spin_orbit_per_eV_per_atom": 0.38, "dimensions_of_bonding": 3, "is_polar": false, "nearest_neighbours_Å": {"Ir–Al": 2.6, "Li–Al": 2.6}, "neighbours": {"Li": "8 Al at 2.60 Å and 6 Ir at 3.00 Å", "Ir": "8 Al at 2.60 Å and 6 Li at 3.00 Å", "Al": "4 Li at 2.60 Å, 4 Ir at 2.60 Å and 6 Al at 3.00 Å"}, "lowest_mixture_of_other_formulas": [{"formula": "Li6Ir7Al16", "space_group": "Fm-3m", "share_of_atoms": 0.426, "formation_energy_eV_per_atom": -0.774, "structure_is_by_analogy": true}, {"formula": "Li3Ir2Al4", "space_group": "P-3m1", "share_of_atoms": 0.397, "formation_energy_eV_per_atom": -0.68, "structure_is_from": "Alexandria"}, {"formula": "LiIr2Al3", "space_group": "P-3m1", "share_of_atoms": 0.176, "formation_energy_eV_per_atom": -0.867, "structure_is_by_analogy": true}], "energy_above_that_mixture_meV_per_atom": -30}, "measured": ["Measured at an unlisted temperature: a = 6.006 Å (Czybulka et al., Journal of the Less-Common Metals 161, 303, 1990; COD 1523425). The relaxed volume is 0.2% smaller.", "Measured: volume 13.54 Å³/atom (diffraction)."], "notes_on_the_results": {"notes": ["The relaxed crystal is itself among the listed phases, one from the Materials Project, and the Materials Project or the COD lists a sample in its space group.", "No lower state came from starting with parallel or opposed spins."]}, "run_times": {"relaxation_and_ground_state": ["r²SCAN single point, 7 runs: from 5 s (4 atoms, 9×9×9 k-mesh, light settings) to 9 s (8 atoms, 432 k-points, spin-polarised, light settings) on 4 vCPUs (AMD EPYC), summing to 43 s.", "r²SCAN relaxation, 2 runs (4 atoms): 6 s (9×9×9 k-mesh, 4 steps) and 12 s (16×16×16 k-mesh, 5 steps) on 4 vCPUs (AMD EPYC).", "r²SCAN single point with band energies (4 atoms, 9×9×9 k-mesh, bands at 145 k-points): 7 s on 4 vCPUs (AMD EPYC).", "r²SCAN single point with density of states (4 atoms, 14×14×14 k-mesh): 6 s on 4 vCPUs (AMD EPYC).", "r²SCAN+SOC single point with density of states (4 atoms, 14×14×14 k-mesh): 8 s on 16 vCPUs (AMD EPYC).", "Together these used 7.1 vCPU-minutes."]}}